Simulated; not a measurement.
{"formula": "VWCr2", "space_group": "F-43m", "property": "relaxed structure and formation energy", "method": {"name": "r²SCAN", "program": "dft", "known_error": "On magnetic metals in our tests, it missed measured formation enthalpies by 0.08 eV per atom and volumes by 2% on average. Its competing phases and elements may have used any of our builds. Put on one zero, their energies agreed within 0.13 meV per atom in nine of ten, but about one magnetic run in fifty ended in another state."}, "notes": ["A learned potential took the relaxation's first steps, and DFT finished it. No distortion of lower symmetry was looked for, except any that an order of spins or orbitals brings, so the crystal may be unstable against one.", "The values with spin–orbit coupling rest on a further run, with no atom moved and the spins started along c. All the others leave it out.", "The hull is built from a list of measured and predicted phases of these elements, in the same method. Most of those were relaxed by a learned potential and then loosely by DFT, which in a few left the potential's cell as it was.", "In our tests the cohesive energies of 22 transition metals missed by 0.4 eV per atom on average, and a compound carries its elements' errors in proportion.", "The states at the Fermi level are averaged over about 0.1 eV.", "A label such as Cr1 counts that element's sites, in the structure's order.", "The formation energy is relative to bcc V, bcc W and antiferromagnetic bcc Cr.", "Our list of phases has no other structure of this formula, so none was compared.", "r²SCAN puts the magnetic metals Cr, Fe and Co too low in energy beside many of their compounds, so one that has been made can seem unstable, most of all where that element is among its competing phases. In our tests, the formation energies of CoSb, Co₂P, Zr₂Co, HfCo₂, FeGe, FeSi and Cr₃Si lay about 0.1 to 0.2 eV per atom above measured ones, but those of Pt's alloys with Cr or Fe (CrPt₃, FePt, FePt₃ and Fe₃Pt) lay about as far below.", "r²SCAN can give a metal moments that are too large, or that the real one lacks, and can choose the wrong order."], "structure": {"cell": {"a": 5.984}, "sites": [["V", "4a", 0, 0, 0], ["W", "4c", 0.25, 0.25, 0.25], ["Cr", "4b", 0.5, 0.5, 0.5], ["Cr", "4d", 0.75, 0.75, 0.75]], "relaxed_in": "r²SCAN", "before_relaxation": {"source": "a calculated one from the Open Quantum Materials Database", "space_group": "F-43m", "cell": {"a": 5.926}, "sites": [["V", "4a", 0, 0, 0], ["W", "4c", 0.25, 0.25, 0.25], ["Cr", "4b", 0.5, 0.5, 0.5], ["Cr", "4d", 0.75, 0.75, 0.75]]}}, "values": {"formation_energy_eV_per_atom": 0.099, "energy_above_hull_meV_per_atom": 141, "cohesive_energy_eV_per_atom": 4.8, "band_gap_eV": 0.0, "states_at_fermi_level_per_eV_per_atom": 0.78, "unenhanced_sommerfeld_coefficient_mJ_per_K2_per_mol_of_atoms": 1.84, "density_g_per_cm3": 10.5, "volume_Å3_per_atom": 13.39, "magnetic_order": "ferrimagnetic", "kind_of_order_is_decided_in_this_method": true, "net_moment_μB_per_formula_unit": 0.0, "formation_energy_with_spin_orbit_eV_per_atom": 0.107, "band_gap_with_spin_orbit_eV": 0.0, "states_at_fermi_level_with_spin_orbit_per_eV_per_atom": 0.77, "dimensions_of_bonding": 3, "is_polar": false, "nearest_neighbours_Å": {"V–Cr": 2.59, "W–Cr": 2.59}, "neighbours": {"V": "10 Cr (4 at 2.59 and 6 at 2.99 Å) and 4 W at 2.59 Å", "W": "10 Cr (4 at 2.59 and 6 at 2.99 Å) and 4 V at 2.59 Å", "Cr1": "4 W at 2.59 Å, 4 Cr at 2.59 Å and 6 V at 2.99 Å", "Cr2": "4 V at 2.59 Å, 4 Cr at 2.59 Å and 6 W at 2.99 Å"}, "lowest_mixture_of_other_formulas": [{"formula": "VW", "space_group": "Imma", "share_of_atoms": 0.5, "formation_energy_eV_per_atom": -0.083, "structure_is_from": "OQMD"}, {"formula": "Cr", "share_of_atoms": 0.5}], "energy_above_that_mixture_meV_per_atom": 141}, "run_times": {"relaxation_and_ground_state": ["The learned potential PET-OMat, first guess at the structure, which DFT may not use (4 atoms): 8 s on 4 vCPUs (AMD EPYC).", "r²SCAN single point, 4 runs (4 atoms, spin-polarised): from 6 s (8×8×8 k-mesh, light settings) to 22 s (9×9×9 k-mesh, light settings) on 4 vCPUs (AMD EPYC), summing to 44 s.", "r²SCAN relaxation, 4 runs (4 atoms): from 4 s (9×9×9 k-mesh, 5 steps) to 11 s (9×9×9 k-mesh, spin-polarised, 9 steps) on 4 vCPUs (AMD EPYC), summing to 31 s.", "r²SCAN relaxation, 3 runs (spin-polarised): from 11 s (8 atoms, 810 k-points, 5 steps) to 42 s (4 atoms, 16×16×16 k-mesh, 5 steps) on 16 vCPUs, summing to 68 s.", "r²SCAN single point, 14 runs: from 4 s (4 atoms, 9×9×9 k-mesh, light settings) to 45 s (16 atoms, 216 k-points, spin-polarised, light settings) on 4 vCPUs (AMD EPYC), summing to 4.2 min.", "r²SCAN single point, 2 runs (16 atoms, 216 k-points, spin-polarised, light settings): 23 to 24 s each on 16 vCPUs (AMD EPYC).", "r²SCAN single point with band energies (4 atoms, 16×16×16 k-mesh, bands at 145 k-points, spin-polarised): 12 s on 4 vCPUs (AMD EPYC).", "r²SCAN single point with density of states (4 atoms, 14×14×14 k-mesh, spin-polarised): 11 s on 4 vCPUs (AMD EPYC).", "r²SCAN+SOC single point with density of states (4 atoms, 14×14×14 k-mesh): 31 s on 16 vCPUs (Intel Xeon).", "Together these used 63 vCPU-minutes."]}}